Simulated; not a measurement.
{"formula": "La4CuAu3", "space_group": "Pmm2", "property": "optical response and colour of a metal", "method": {"name": "r²SCAN", "program": "dft", "known_error": "In our tests on 21 metals, its reflectance near 633 nm missed the measured one by 4 percentage points in the median, but by 19 to 28 in copper, TiN and AuAl₂, and in an earlier test by 38 in VN."}, "notes": ["The spectrum is that of independent particles, without local fields or spin–orbit coupling. The free electrons' damping isn't calculated, but taken as 0.1 eV. The transitions between bands are smeared by 0.1 eV, and their lifetimes, which would smooth peaks and dips, are left out.", "A reflectance is a flat surface's at normal incidence, and the colour is that of its mirror reflection in daylight. They and ε are means over polarisations. The film is free-standing and has that mean ε, and the sunlight is AM1.5G. The sphere is far smaller than the wavelength, and a value for a range is a mean over photon energy.", "r²SCAN puts the filled d bands of Au too high, so any transitions from them begin too low, in a true metal by some tenths of an eV. r²SCAN misplaces the f levels of La, so the transitions from or to them are unreliable.", "The lowest plasmon is taken as the first energy at which ε₁ rises through zero with an ε₂ under 2, or under 5 if that zero is sharp. The strongest peak of energy loss can lie far higher. Over 8 eV ε₁ often grazes zero, so the plasmon can be many eV wide, and another zero could have counted. Its energy hasn't been tested against measurement."], "structure": {"cell": {"a": 3.985, "b": 4.759, "c": 11.465}, "sites": [["La", "1a", 0, 0, 0], ["La", "1b", 0, 0.5, 0.2752], ["La", "1c", 0.5, 0, 0.5076], ["La", "1d", 0.5, 0.5, 0.7728], ["Cu", "1a", 0, 0, 0.7162], ["Au", "1b", 0, 0.5, 0.5611], ["Au", "1c", 0.5, 0, 0.2261], ["Au", "1d", 0.5, 0.5, 0.0521]], "relaxed_in": "r²SCAN", "starting_structure": "a calculated one from the Alexandria database"}, "values": {"unscreened_plasma_energy_of_free_electrons_eV": 3.7, "least_unscreened_plasma_energy_over_polarisations_eV": 3.38, "polarisation_of_plasmon_and_onset": "along a", "lowest_plasmon_eV": 10.28, "interband_onset_eV": null, "reflectance_percent": {"450 nm": 41, "550 nm": 60, "633 nm": 65, "650 nm": 65}, "permittivity_at_633_nm": {"ε1": -9.6, "ε2": 13}, "interband_ε2": {"0.5 eV": 78, "0.75 eV": 48, "1 eV": 35, "1.25 eV": 29, "1.5 eV": 20, "2 eV": 11, "3 eV": 6.4, "5 eV": 5.6}, "plasmonic_quality_−ε1/ε2_at_633_nm": 0.77, "colour_CIELAB": {"L*": 81, "a*": 0, "b*": 18, "C*": 18}, "sunlight_absorbed_by_an_opaque_piece_percent": 38, "daylight_through_a_10_nm_film_percent": 42, "width_of_hyperbolic_range_eV": 0.0, "absorption_of_a_small_sphere_in_water_um2_per_um3": {"400 to 700 nm": 30, "700 to 1350 nm": 5.5}, "mean_interband_ε2_from_800_to_2500_nm": 39}, "ground_state": {"method": "r²SCAN", "program": "dft", "energy_above_hull_meV_per_atom": 11, "magnetic_order": "none"}, "notes_on_the_results": {"notes": ["The free electrons' plasma energy is 3.70 eV (4.0 along a, 3.7 along b and 3.4 along c). The plasmon is given for light polarised along a, where the crystal conducts best. That polarisation's ε₁ first rises through zero at 3.58 eV, but with an ε₂ of 4.9 that is too damped to count as a plasmon. With such a loss a zero counts only if its width is under a fifth of its energy, and this one's width is 1.45 eV. The lowest zero that is sharp, or has little loss, is the plasmon at 10.28 eV.", "For light polarised along a, the ε₂ of the transitions between bands is already over 1 at 0.3 eV, the lowest energy that is looked at, so no onset is given. A clear window, in which it stays under 1 just above the plasmon, is looked for only where the plasmon lies under 5 eV.", "At 633 nm, by axis, ε is −12 + 12i along a, −4.7 + 12i along b and −12 + 14i along c. Depending on the polarisation, it reflects 71% along a, 55% along b and 68% along c, a contrast of 17 points by the unrounded values.", "The absorption of a small sphere of it in water has no strong, clear peak between 0.5 and 5 eV. The sphere's plasmon needs ε₁ near −3.5 and a small ε₂.", "From 2.72 eV to 4.83 eV, ε₁ is negative for one polarisation and positive for another, and that is the widest of several such stretches. But to count as hyperbolic it has to be larger in size than ε₂ in both, and no such range is 0.05 eV wide. Within that stretch it comes nearest at 4.54 eV, where ε is 1.9 + 6.3i along a, −1.7 + 5.9i along b and 0.74 + 4.9i along c."]}, "run_times": {"this_property": ["r²SCAN single point with independent-particle optics (8 atoms, 288 k-points, 144-point k-mesh for the optics, 171 bands, k·p interpolation between the k-points): 2.7 min on 4 vCPUs (AMD EPYC)."]}}